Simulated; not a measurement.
{"property": "formation energy and charge levels of a defect in a 2D semiconductor or insulator", "host": "monolayer h-BN (honeycomb)", "formula": "BN", "defect": "an adatom of Pb", "symbol": "Pb_ad", "series": ["Adatoms on monolayer h-BN, with what is put in changing", "Monolayers with Pb as an adatom, with the host changing"], "method": "Plane-wave PAW DFT in our DFT code, on a free-standing monolayer that repeats only in its plane, with no symmetry and no vibrations. r²SCAN+rVV10 made 99 rough relaxations in a cell of 50 sites at one k-point, from different sites, remade bonds, random moves and net spins, and from the lowest neutral shapes among 120 relaxations in a learned potential. The search had no starts from the learned potential PET-MAD. In 3,051 other cases its starts gave a neutral form over 0.1 eV (4% of a typical gap) below the other first starts' in 1.0%, and such a form of another defect in 2.4%. That test covered only neutral states. r²SCAN+rVV10 relaxed the lowest few at each charge in the main cell of 162 sites at Γ, and HSE06, which has no dispersion here, relaxed the lowest few of those, and each charge's shape at the next. r²SCAN+rVV10 also tried HSE06's lowest. rev-vdW-DF2 relaxed only r²SCAN+rVV10's lowest, or failing that HSE06's. Each of these three functionals has its own lattice, which is held. Forces were brought under 0.025 eV/Å. The charges from −2 to +2 were tried. The screened hybrid is a single point on HSE06's structure. It is r²SCAN with a share of exact exchange that follows the sheet's calculated screening, from 18% at short range to 100% at long range. Spin–orbit coupling is only in the values that name it, which are single points with any moment along the normal. Each listed charge's lowest state in the main cell was tested by our DFT code's search for lower electronic states. A charged cell is corrected to a lone defect by our own form of the dielectric-slab correction (after Komsa and others, Phys. Rev. X 4, 031044), with r²SCAN+rVV10's static polarisabilities and the far atoms' potentials.", "lab_check_and_known_error": "This kind missed its lab check for levels, sites and ionisation energies, and passed it for the type of doping. The levels were measured by tunnelling in Mo and W dichalcogenides on substrates, while these sheets are free, and are themselves uncertain by 0.1 to 0.35 eV. With spin–orbit shifts added, HSE06's one-electron levels missed 21 measured depths by 0.30 eV on average (14% of the gap, against a mark of 10%), mostly by being shallower, and ordered 87% of clearly different pairs rightly. Its charge transition levels missed 12 by 0.29 eV (15%), the screened hybrid's by 0.27 (14%), and both ordered only 55% rightly. HSE06 had the measured type of doping in 24 of 26 cases, and the site, shape or spin in 10 of 14, some of them measured on thicker crystals, and two hosts' ionisation energies missed by 3% on average. Before doubtful measurements were set aside those were 25 of 29, 10 of 15 and, for three hosts, 6%. No formation energy was checked against a measurement. In r²SCAN+rVV10, and mostly in Mo and W dichalcogenides, a cell about twice as large moved formation energies and levels by 0.02 eV on average (under 1% of the mean energy or gap), though a shallow carrier's can move by 0.2. In that functional VASP repeated 49 formation energies to 0.02 eV on average (0.7% of their mean size), and 99 levels to under 0.01 eV (0.3% of the gap). In 59 cases from across this kind, a search with three times the starts found an HSE06 state that was over 0.1 eV lower (4% of a typical gap) at 10 of 195 charges, by up to 0.85 eV, though at none in a Mo or W dichalcogenide.", "definitions": "A defect counts as named while its guests stay near their sites and no other atom leaves its own by most of a bond. Other defects of the same atoms, such as swaps, weren't searched in full. Charge transition levels are thermodynamic, between the lowest shapes and spins found at each charge, and include the weakly screened energy of charging a sheet in vacuum. Of the band gaps, only the screened hybrid's and G₀W₀'s have that energy too, so a level just beyond another method's edge (a negative depth) can be inside a free sheet's gap. The screened hybrid's depths can be a few tenths of an eV too large, as its gap is mostly wider than G₀W₀'s and lacks spin–orbit coupling. A substrate or a dielectric would narrow the gap, and make donors and acceptors shallower. A carrier spreads over the cell if its mean weight on the outer half of the atoms is over 60% of that on all. A charge that is only such a carrier isn't counted, and a method that doesn't hold a charge has no value for its levels. A defect that is positive at mid-gap acts as a donor, and one that is negative as an acceptor, while a neutral one may still be a deep trap. There two charges are given where a level lies within 0.1 eV, and a neutral defect's spread carrier counts as given up. The screening length is 2π times the in-plane polarisability. One-electron levels are Kohn–Sham eigenvalues above that method's valence band, aligned by the far atoms with no charge correction. They're among the ten bands on either side of the last filled one, less those that spread over the cell. Without spin or spin–orbit coupling each holds two electrons. HSE06's solid reservoirs have r²SCAN+rVV10's cells, which are scaled to its own minimum unless they hold layers, chains or molecules. In a limit that is rich in one of the host's elements, the monolayer sets the other's, and no further compound is considered. A method in which the monolayer is unstable against its elements has no such limits. Heights count from the bent sheet, and nearest atoms are in Å from the defect's middle, with z along the normal. Moments are Hirshfeld's. A small v is a vacancy.", "notes": ["The bottom of this sheet's conduction band is a weakly bound state near the vacuum level, so depths from it are less sure.", "Pb_ad(0) ended with other moments in r²SCAN+rVV10 with spin–orbit coupling than it started with.", "Pb_ad(-1) has its shortest bond at 3.66 Å in r²SCAN+rVV10, which has dispersion, against HSE06's 3.96.", "At the charge -2, HSE06 didn't hold a further electron at the defect."], "host_values": {"lattice_constants_Å": {"HSE06": [2.495], "r²SCAN+rVV10": [2.499], "rev-vdW-DF2": [2.509]}, "bonds_in_HSE06_Å": {"B–N": [1.44]}, "band_gap_eV": {"HSE06": 5.67, "screened hybrid": 7.72, "r²SCAN+rVV10": 5.21, "rev-vdW-DF2": 4.36, "r²SCAN+rVV10 with spin–orbit coupling": 5.21, "G₀W₀ from r²SCAN, on HSE06's structure": 7.34}, "valence_band_from_the_vacuum_eV": {"HSE06": -6.57, "screened hybrid": -7.85, "r²SCAN+rVV10": -6.04, "rev-vdW-DF2": -5.97, "r²SCAN+rVV10 with spin–orbit coupling": -6.04}, "static_screening_length_in_r²SCAN+rVV10_Å": 8.6, "formation_energy_eV_per_formula_unit": {"HSE06": -2.67, "r²SCAN+rVV10": -2.69, "rev-vdW-DF2": -2.55}}, "formation_energy_when_neutral_eV": {"from fcc Pb": {"HSE06": 2.59, "r²SCAN+rVV10": 2.57, "rev-vdW-DF2": 2.66}}, "energy_released_as_the_free_neutral_atom_joins_the_sheet_eV": {"HSE06": 0.2, "r²SCAN+rVV10": 0.53, "rev-vdW-DF2": 0.49}, "charge_with_the_Fermi_level_at_mid_gap": {"HSE06": "0", "screened hybrid": "0", "r²SCAN+rVV10": "0", "rev-vdW-DF2": "0"}, "charges_stable_within_the_gap": {"HSE06": [1, 0, -1], "screened hybrid": [1, 0, -1]}, "charge_transition_levels": [{"transition": "(+2/+1)", "from_the_vacuum_eV": {"HSE06": -7.88, "screened hybrid": -8.09, "r²SCAN+rVV10": -7.85, "rev-vdW-DF2": -7.81, "r²SCAN+rVV10 with spin–orbit coupling": -8.15}, "above_the_valence_band_eV": {"HSE06": -1.31, "screened hybrid": -0.24, "r²SCAN+rVV10": -1.81, "rev-vdW-DF2": -1.84, "r²SCAN+rVV10 with spin–orbit coupling": -2.11}, "below_the_conduction_band_eV": {"HSE06": 6.98, "screened hybrid": 7.96, "r²SCAN+rVV10": 7.01, "rev-vdW-DF2": 6.2, "r²SCAN+rVV10 with spin–orbit coupling": 7.31}}, {"transition": "(+1/0)", "from_the_vacuum_eV": {"HSE06": -5.2, "screened hybrid": -5.36, "r²SCAN+rVV10": -5.21, "rev-vdW-DF2": -5.24, "r²SCAN+rVV10 with spin–orbit coupling": -5.34}, "above_the_valence_band_eV": {"HSE06": 1.37, "screened hybrid": 2.48, "r²SCAN+rVV10": 0.83, "rev-vdW-DF2": 0.73, "r²SCAN+rVV10 with spin–orbit coupling": 0.7}, "below_the_conduction_band_eV": {"HSE06": 4.3, "screened hybrid": 5.24, "r²SCAN+rVV10": 4.38, "rev-vdW-DF2": 3.63, "r²SCAN+rVV10 with spin–orbit coupling": 4.5}}, {"transition": "(0/-1)", "caution": "Some of these results are doubtful; see the notes after them.", "from_the_vacuum_eV": {"HSE06": -1.58, "screened hybrid": -1.65, "r²SCAN+rVV10": -1.62, "rev-vdW-DF2": -1.78, "r²SCAN+rVV10 with spin–orbit coupling": -1.51}, "above_the_valence_band_eV": {"HSE06": 4.99, "screened hybrid": 6.2, "r²SCAN+rVV10": 4.42, "rev-vdW-DF2": 4.19, "r²SCAN+rVV10 with spin–orbit coupling": 4.53}, "below_the_conduction_band_eV": {"HSE06": 0.68, "screened hybrid": 1.52, "r²SCAN+rVV10": 0.79, "rev-vdW-DF2": 0.17, "r²SCAN+rVV10 with spin–orbit coupling": 0.67}, "notes_on_the_results": {"caution": ["In rev-vdW-DF2 electrons reach far into the cell's vacuum, so that state may not be bound."]}}], "agreement_of_the_methods": "HSE06, r²SCAN+rVV10 and rev-vdW-DF2 agree on the sign of the formation energy from the elements, and span 0.09 eV, or 3% of the largest. HSE06, screened hybrid, r²SCAN+rVV10 and rev-vdW-DF2 agree on its charge at mid-gap. From the vacuum, the 4 functionals' (+2/+1) levels span 0.28 eV, or 5% of HSE06's gap. From the vacuum, the 4 functionals' (+1/0) levels span 0.16 eV, or 3% of HSE06's gap. From the vacuum, the 4 functionals' (0/-1) levels span 0.20 eV, or 4% of HSE06's gap.", "states": [{"charge": 2, "method": "HSE06", "net_spin_μB": 0, "structure": "One Pb lies 2.20 Å from the sheet's middle plane, in a hollow, with 3 N at 2.54 Å and 3 B at 2.70 Å. The sheet bends by 0.3 Å across the cell.", "Bader_charges_e": ["Pb +1.36"], "one_electron_levels_in_the_gap_eV": {"HSE06": ["1.09 (×2): empty, 72% on Pb, 20% on N, 8% on B", "2.54: empty, 67% on Pb, 20% on N, 13% on B", "4.25 (×2): empty, 66% on B, 28% on N, 6% on Pb", "4.69: empty, 53% on B, 38% on N, 10% on Pb", "5.20 (×2): empty, 74% on B, 25% on N", "5.41: empty, 55% on B, 31% on N, 14% on Pb"], "r²SCAN+rVV10 with spin–orbit coupling": ["1.22 (×2): empty", "2.48 (×2): empty", "3.69 (×4): empty", "4.22 (×2): empty", "4.55 (×4): empty", "4.94 (×2): empty", "5.01 (×2): empty"]}, "charge_correction_eV": 3.87, "nearest_atoms": ["Pb 0.00 0.00 2.46", "N -1.25 0.72 0.37", "N 0.00 -1.44 0.37", "N 1.24 0.72 0.37", "B 1.29 -0.74 0.21", "B 0.00 1.49 0.21", "B -1.29 -0.74 0.21"], "next_states_found": [{"higher_by_eV": {"HSE06": 0.25}, "net_spin_μB": 0, "structure": "One Pb lies 2.22 Å from the sheet's middle plane, in line with a site of B along the normal, with 1 B at 2.38 Å and 3 N at 2.58 Å."}]}, {"charge": 1, "method": "HSE06", "net_spin_μB": 1, "structure": "One Pb lies 2.52 Å from the sheet's middle plane, in a hollow, with 1 B at 2.70 Å and 2 N at 2.70 Å. The sheet bends by 0.2 Å across the cell.", "largest_moments_μB": ["Pb 0.84"], "Bader_charges_e": ["Pb +0.77"], "one_electron_levels_in_the_gap_eV": {"HSE06": ["0.69: up, filled, 80% on Pb, 13% on N, 7% on B", "2.25: up, empty, 80% on Pb, 13% on N, 7% on B", "3.08: up, empty, 72% on Pb, 17% on N, 11% on B", "5.20: up, empty, 60% on B, 31% on N, 9% on Pb", "5.38: up, empty, 71% on B, 26% on N", "5.53: up, empty, 51% on B, 35% on N, 14% on Pb", "2.59: down, empty, 80% on Pb, 13% on N, 7% on B", "2.72: down, empty, 76% on Pb, 13% on N, 11% on B", "3.40: down, empty, 71% on Pb, 17% on N, 12% on B", "5.27: down, empty, 61% on B, 31% on N, 8% on Pb", "5.41: down, empty, 72% on B, 26% on N", "5.62: down, empty, 54% on B, 37% on N, 9% on Pb"], "r²SCAN+rVV10 with spin–orbit coupling": ["0.16: filled", "1.17: empty", "1.62: empty", "2.57: empty", "2.94: empty", "3.01: empty", "4.54: empty", "4.59: empty", "4.65 (×2): empty", "4.97 (×3): empty", "4.99: empty", "5.11 (×2): empty"]}, "charge_correction_eV": 0.99, "nearest_atoms": ["Pb 0.00 0.00 2.65", "N 0.71 1.02 0.26", "B 0.74 -0.43 0.09", "N -0.53 -1.13 0.26", "B -0.56 1.77 0.10", "B -1.81 -0.40 0.11"]}, {"charge": 0, "method": "HSE06", "net_spin_μB": 2, "structure": "One Pb lies 2.96 Å from the sheet's middle plane, in line with a site of N along the normal, with 1 N at 2.84 Å. The sheet bends by 0.1 Å across the cell.", "largest_moments_μB": ["Pb 1.74"], "Bader_charges_e": ["Pb +0.03"], "one_electron_levels_in_the_gap_eV": {"HSE06": ["2.56 (×2): up, filled, 85% on Pb, 8% on N, 7% on B", "4.28: up, empty, 79% on Pb, 12% on N, 8% on B", "4.71 (×2): down, empty, 75% on Pb, 13% on B, 12% on N", "4.91: down, empty, 77% on Pb, 13% on N, 10% on B"], "r²SCAN+rVV10 with spin–orbit coupling": ["2.36 (×2): filled", "3.68 (×2): empty", "4.35 (×2): empty"]}, "nearest_atoms": ["Pb 0.00 0.00 3.10", "N 0.00 0.00 0.26", "B 1.26 0.72 0.16", "B 0.00 -1.46 0.16", "B -1.26 0.72 0.16"]}, {"charge": -1, "method": "HSE06", "net_spin_μB": 3, "structure": "One Pb lies 3.98 Å from the sheet's middle plane, in line with a site of B along the normal, with 1 B at 3.96 Å. No covalent bond's length joins the Pb to the sheet.", "largest_moments_μB": ["Pb 2.68"], "Bader_charges_e": ["Pb -0.84"], "one_electron_levels_in_the_gap_eV": {"HSE06": ["0.15 (×2): up, filled, 88% on N, 12% on B", "4.81: up, filled, 83% on Pb, 9% on B, 8% on N", "4.86 (×2): up, filled, 90% on Pb, 5% on B, 5% on N", "0.16 (×2): down, filled, 88% on N, 12% on B"], "r²SCAN+rVV10 with spin–orbit coupling": ["0.17 (×4): filled", "3.85: filled", "4.19: filled", "4.70: filled"]}, "charge_correction_eV": 1.19, "nearest_atoms": ["Pb 0.00 0.00 3.92", "B -0.08 0.06 -0.04", "N 1.17 -0.66 -0.08", "N -1.33 -0.66 -0.08", "N -0.08 1.51 -0.08"]}], "lowest_neutral_shapes_of_the_search": [{"method": "r²SCAN+rVV10, roughly, in the small cell", "above_the_lowest_eV": 0.0, "net_spin_μB": 2, "structure": "One Pb lies 2.87 Å from the sheet's middle plane, in line with a site of N along the normal, with 1 N at 2.77 Å."}, {"method": "r²SCAN+rVV10, roughly, in the small cell", "above_the_lowest_eV": 1.01, "net_spin_μB": 0, "structure": "One Pb lies 2.65 Å from the sheet's middle plane, leaning from its nearest atom, with 1 B at 2.75 Å."}], "run_times": ["r²SCAN+rVV10 single point in our DFT code (50 atoms): 9 s on 4 vCPUs (AMD EPYC).", "r²SCAN+rVV10 rough relaxations of the search, up to eight in turn, in our DFT code, 21 runs (51 atoms): 16 to 3,154 s each on 4 vCPUs (AMD EPYC 9755).", "relaxations with a learned potential, and not DFT (51 atoms): 4 s on one shared H100.", "r²SCAN+rVV10 single point in our DFT code, 6 runs (162 to 163 atoms): 28 to 230 s each on 16 vCPUs (AMD EPYC, AMD EPYC 9755, AMD EPYC 9845).", "r²SCAN+rVV10 relaxation in our DFT code, 8 runs (163 atoms): 150 to 852 s each on 16 vCPUs (AMD EPYC 9755, Intel Xeon 6975P-C).", "HSE06 single point in our DFT code (162 atoms): 16 s on one H200.", "HSE06 relaxation in our DFT code, 12 runs (163 atoms): 15 to 72 s each on one H100.", "HSE06 search for a lower electronic state in our DFT code, 4 runs (163 atoms): 27 to 33 s each on one H100.", "r²SCAN+rVV10 search for a lower electronic state in our DFT code, 4 runs (163 atoms): 226 to 462 s each on 16 vCPUs (AMD EPYC 9755).", "screened hybrid single point in our DFT code (162 atoms): 33 s on one H200.", "screened hybrid single point with a search for a lower electronic state in our DFT code, 4 runs (163 atoms): 66 to 98 s each on one H100.", "rev-vdW-DF2 single point in our DFT code (162 atoms): 27 s on 16 vCPUs (AMD EPYC).", "rev-vdW-DF2 relaxation with a search for a lower electronic state in our DFT code, 4 runs (163 atoms): 163 to 861 s each on 16 vCPUs (AMD EPYC 9755).", "r²SCAN+rVV10 spin–orbit single point in our DFT code (162 atoms): 14 s on one H200.", "r²SCAN+rVV10 spin–orbit single point with a search for a lower electronic state in our DFT code, 4 runs (163 atoms): 20 to 45 s each on one H100."]}